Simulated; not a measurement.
{"formula": "CsTa3O6(SeO3)2", "space_group": "P-3m1", "property": "point defect", "of": {"defect": "N on O's site", "site": ["O", "6i", 0.4925, 0.5075, 0.8233]}, "method": {"name": "HSE06 supercell at one k-point, with the atoms held where r²SCAN left them after a search in PBEsol, and corrected for its size", "program": "VASP 6.6.1, with our DFT code for the band gap and the permittivities, and pydefect 0.10.1 for the correction"}, "notes": ["In such a compound of Ta, HSE06's gap may be too wide as well as too narrow, and the levels' depths err with it.", "The remaining notes are on the crystal's structure and ground state.", "In a wide-gap oxide of Ti, V, Nb, Ta, Mo or W, the gap in r²SCAN is typically 0 to 15% below the measured edge of absorption, by our tests."], "caution": "Some of these results are doubtful; see the notes after them.", "values": {"host_band_gap_eV": 4.14, "stable_charges": [3, -1], "further_charges_may_be_stable": true, "transition_levels": [{"charges": "+3/-1", "above_valence_band_eV": 1.94, "below_conduction_band_eV": 2.21}]}, "structure": {"cell": {"a": 5.549, "c": 10.662}, "sites": [["Cs", "1a", 0, 0, 0], ["Ta", "1b", 0, 0, 0.5], ["Ta", "2d", "1/3", "2/3", 0.3016], ["Se", "2d", "1/3", "2/3", 0.7501], ["O", "6i", 0.1658, 0.8342, 0.3918], ["O", "6i", 0.4925, 0.5075, 0.8233]], "relaxed_in": "r²SCAN", "starting_structure": "a measured one from the Crystallography Open Database"}, "ground_state": {"method": "r²SCAN", "program": "our DFT code", "energy_above_hull_meV_per_atom": 0, "magnetic_order": "none"}, "notes_on_the_results": {"notes": ["Charges from +3 to −1 were calculated, in a supercell of 54 atoms whose images lie 9.6 Å apart. There, at one mean-value k-point, away from Γ, VASP relaxed 19 defect structures with PBEsol, and then, with r²SCAN, the best at each charge that the defect held. A relaxation stops, often at its first step in the second functional, once it is predicted to gain under 4 meV more in the first or 8 meV in the second, and that gain is counted. One that runs out of steps may have up to 50 meV left. The size correction (after Kumagai and Oba) uses a static permittivity of 8 to 61 by axis. Of two sites it is on the one that is lowest at a charge of −1, by 0.65 eV in PBEsol. Its other charges were started only there, and on another site its levels may differ.", "VASP then ran HSE06 on five of the defect's structures and on the perfect cell, with the atoms held. Those are the states that were stable in r²SCAN or might become so, and the hybrid hasn't tested any other charge. The valence-band top is the perfect cell's highest level, moved by r²SCAN's step from its k-point to the true top, and the gap of 4.1 eV is HSE06's by our DFT code. These values leave out spin–orbit coupling, which narrows the ground state's gap by 0.08 eV.", "As the Fermi level rises through the gap, the defect's charge goes from +3 to −1. (+3/−1) lies 1.94 eV above the valence-band top and 2.21 eV below the conduction-band bottom. It takes more than one electron at once (negative U), and there the charge +2 lies 0.31 eV higher, +1 lies 0.97 eV higher and 0 lies 0.36 eV higher.", "Counting from the valence-band top, the study from r²SCAN's energies, in the same gap, has (+3/−1) at 1.91 eV.", "At a charge of −1, it has 1 Se at 1.70 Å and 1 Ta at 2.00 Å, where O had 1 Se at 1.72 Å and 1 Ta at 2.14 Å. At a charge of +3, it has 1 O at 1.18 Å, where O had 1 Se at 1.72 Å and 1 Ta at 2.14 Å (of which 1 Ta is now 2.37 Å away and 1 Se is now 2.15 Å away), and lies 0.6 Å off the site, and one O atom has moved 1.4 Å towards the defect's site.", "At a charge of +3, HSE06 leaves a force of 0.9 eV/Å, net of any in the perfect cell, on an atom, so that state might gain up to some tenths of an eV by relaxing.", "No charge more positive than +3 was calculated, though it may reach one, so a level may be missing. Only the nearest neighbours are listed, so longer bonds may be left out."], "on_the_method": {"known_error": "Only two deep acceptors' levels were checked, which were 0.06 and 0.13 eV deeper than measured."}}, "run_times": {"this_property": ["Our DFT code, r²SCAN single point (18 atoms, 48 k-points): 10 s on 4 vCPUs (Intel Xeon).", "Our DFT code, HSE06 single point with band energies (18 atoms, 36 k-points, bands at 1 k-point): 47 s on 16 vCPUs (AMD EPYC).", "Our DFT code, r²SCAN single point with band energies (18 atoms, 81 k-points, bands at 4 k-points): 12 s on 4 vCPUs (Intel Xeon).", "Our DFT code, r²SCAN DFPT Γ-point phonons, permittivity and Born charges with their ground state (18 atoms, 48 k-points, further k-points of its own for the field's response): 40 s on 16 vCPUs (AMD EPYC).", "pydefect, finite-size charge corrections, 25 runs: 2 to 3 s each on 4 vCPUs (AMD EPYC), summing to 67 s.", "Its runs, timed or not, include those on the perfect crystal, and the semilocal search for the defect's structures."]}}